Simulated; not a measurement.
{"formula": "Ca3Ag3Au", "space_group": "R-3", "property": "electric field gradients and quadrupole couplings", "method": {"name": "r²SCAN", "program": "dft", "known_error": "These runs use's own PAW data, which differ from the ground state's."}, "notes": ["The gradients are for atoms at rest. Vzz is the tensor's principal value of largest size. A coupling is the size of eQVzz/h, for the isotope's tabulated quadrupole moment Q (Stone, IAEA, INDC(NDS)-0833, 2021). A site's number counts its element's sites in the structure's order.", "Spin–orbit coupling is left out, which can move the gradients at and beside Au. In our tests it moved some heavy elements' by next to nothing, and Bi's in Bi₂Se₃ by over half."], "caution": "Some of these results are doubtful; see the notes after them.", "structure": {"cell": {"a": 13.967, "c": 6.036}, "sites": [["Ca", "18f", 0.0464, 0.2042, 0.2408], ["Ag", "18f", 0.0474, 0.4387, 0.3944], ["Au", "3a", 0, 0, 0], ["Au", "3b", 0, 0, 0.5]], "relaxed_in": "r²SCAN", "starting_structure": "a calculated one, made by putting other elements into a structure from the Materials Project or the Crystallography Open Database and relaxing it with the learned potential PET-OMat"}, "values": {"sites": {"Ca": {"Vzz_1e21_V_per_m2": -1.04, "asymmetry": 0.48, "isotope": "43Ca", "quadrupole_coupling_size_MHz": 1.02, "highest_NQR_line_MHz": 0.214}, "Ag": {"Vzz_1e21_V_per_m2": 7.16, "asymmetry": 0.33}, "Au1": {"Vzz_1e21_V_per_m2": -22.8, "asymmetry": 0.0, "Vzz_axis": "along c (towards a neighbouring Au)", "isotope": "197Au", "quadrupole_coupling_size_MHz": 301, "highest_NQR_line_MHz": 151}, "Au2": {"Vzz_1e21_V_per_m2": -21.2, "asymmetry": 0.0, "Vzz_axis": "along c (towards a neighbouring Au)", "isotope": "197Au", "quadrupole_coupling_size_MHz": 281, "highest_NQR_line_MHz": 140}}}, "ground_state": {"method": "r²SCAN", "program": "dft", "energy_above_hull_meV_per_atom": 42, "magnetic_order": "none"}, "notes_on_the_results": {"notes": ["By Löwdin's projections in the DFT code, Au1's d orbitals hold 9.69 electrons, and dxy + dx²−y² − (dxz + dyz)/2 − dz² is 0.00, with z along the axis of Vzz; Au2's d orbitals hold 9.71 electrons, and dxy + dx²−y² − (dxz + dyz)/2 − dz² is 0.00, with z along the axis of Vzz. These counts move charge from anions to cations, so they compare only between sites with like neighbours, and to about 0.03 electron. A positive imbalance makes Vzz more positive, but uneven p orbitals, which aren't counted, often outweigh it.", "The gradient at Au1 and Au2 is less sure than the known error says. Those of linear gold(I) were 11 to 38% too small, and those of square-planar gold(III) up to 1.9 mm/s off, most of all where the measured one is near zero.", "At Ca and Ag, a coarser mesh of k-points may change the gradient by up to a quarter, or by 0.04 × 10²¹ V/m² where it is small."]}, "run_times": {"this_property": ["r²SCAN single point with electric field gradients (14 atoms, 625 k-points): 1.9 min on 4 vCPUs (Intel Xeon).", "r²SCAN single point with electric field gradients on a coarser k-mesh as a check (14 atoms, 288 k-points): 2.2 min on 4 vCPUs (Intel Xeon).", "r²SCAN single point (14 atoms, 288 k-points): 17 s on 16 vCPUs (AMD EPYC).", "Together these used 21 vCPU-minutes."]}}